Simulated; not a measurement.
{"formula": "La7P5S", "space_group": "Cmcm", "property": "electric field gradients and quadrupole couplings", "method": {"name": "r²SCAN+rVV10", "program": "dft", "known_error": "In our tests on 74 crystals, none a known magnet or with a U, 83 quadrupole couplings lay typically 10% from the measured ones, but small ones can be far off, and in four salts with nearly degenerate d orbitals Fe's Mössbauer splittings were mostly 1.6 to 3 times too large."}, "notes": ["The gradients are for atoms at rest. Vzz is the tensor's principal value of largest size. A coupling is the size of eQVzz/h, for the isotope's tabulated quadrupole moment Q (Stone, IAEA, INDC(NDS)-0833, 2021). A site's number counts its element's sites in the structure's order.", "The gradients are those of the magnetic state, whose order, uneven filling of the orbitals or slight distortion can give a site a gradient or an asymmetry that the structure's symmetry forbids. Where it makes a site's atoms differ, the largest is given. An NQR line leaves out the hyperfine field of that order, which would split it."], "caution": "Some of these results are doubtful; see the notes after them.", "values": {"sites": {"La1": {"Vzz_1e21_V_per_m2": -4.67, "asymmetry": 0.91, "Vzz_axis": "along c", "isotope": "139La", "quadrupole_coupling_size_MHz": 23.2, "highest_NQR_line_MHz": 4.54}, "La2": {"Vzz_1e21_V_per_m2": 16.4, "asymmetry": 0.02, "Vzz_axis": "towards a neighbouring P", "isotope": "139La", "quadrupole_coupling_size_MHz": 81.9, "highest_NQR_line_MHz": 17.6}, "La3": {"Vzz_1e21_V_per_m2": 6.15, "asymmetry": 0.12, "Vzz_axis": "at 22° to its shortest bond (to P)", "isotope": "139La", "quadrupole_coupling_size_MHz": 30.6, "highest_NQR_line_MHz": 6.55}, "La4": {"Vzz_1e21_V_per_m2": 1.89, "asymmetry": 0.39, "Vzz_axis": "towards a neighbouring P", "isotope": "139La", "quadrupole_coupling_size_MHz": 9.42, "highest_NQR_line_MHz": 1.99}, "P1": {"Vzz_1e21_V_per_m2": -1.02, "asymmetry": 0.14}, "P2": {"Vzz_1e21_V_per_m2": 0.67, "asymmetry": 0.38}, "P3": {"Vzz_1e21_V_per_m2": -0.18, "asymmetry": 0.98}, "S": {"Vzz_1e21_V_per_m2": 1.47, "asymmetry": 0.68, "isotope": "33S", "quadrupole_coupling_size_MHz": 2.46, "highest_NQR_line_MHz": 1.32}}}, "structure": {"cell": {"a": 4.218, "b": 14.02, "c": 24.752}, "sites": [["La", "4c", 0, 0.4526, 0.25], ["La", "8f", 0, 0.0857, 0.6056], ["La", "8f", 0, 0.182, 0.1782], ["La", "8f", 0, 0.3617, 0.536], ["P", "4a", 0, 0, 0], ["P", "8f", 0, 0.274, 0.076], ["P", "8f", 0, 0.4518, 0.6473], ["S", "4c", 0, 0.8005, 0.25]], "relaxed_in": "r²SCAN+rVV10", "starting_structure": "a calculated one from the Alexandria database"}, "ground_state": {"method": "r²SCAN+rVV10", "program": "dft", "energy_above_hull_meV_per_atom": 78, "magnetic_order": "antiferromagnetic"}, "notes_on_the_results": {"notes": ["At P1, P2, P3 and S, a coarser mesh of k-points may change the gradient by up to a quarter, or by 0.04 × 10²¹ V/m² where it is small.", "Where the asymmetry is near 1, Vzz's sign and axis say little.", "The remaining notes are on the crystal's structure and ground state.", "Each spin is spread over several atoms or lies between them. The spin density's absolute value adds up to 1.07 μB per formula unit, and the moments within atomic spheres, without their signs, to 0.26. The state that counts as parallel spins has a net moment of 0.90 μB per formula unit. DFT often gives a metal weak moments that the real one lacks, so this one's may not be real."]}, "run_times": {"this_property": ["r²SCAN+rVV10 single point with electric field gradients, 2 runs (52 atoms, spin-polarised): 4.8 min (40 k-points) and 5.0 min (84 k-points) on 16 vCPUs (Intel Xeon)."]}}